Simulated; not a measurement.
{"formula": "La6TeO12", "space_group": "R-3", "property": "Bader charges", "method": {"name": "r²SCAN, with Bader's analysis of the density", "program": "our DFT code", "known_error": "In our tests on over 100 crystals, our DFT code's and VASP's mean charges of an element differed by 0.01 e in the median, and by about 0.3 e at most, in perchlorates, where our DFT code's match a calculation with all the electrons."}, "notes": ["A Bader charge is not an oxidation state: in a salt it's usually smaller, and in an alloy it also counts how the atoms share the space.", "Our own script averages the atoms' charges, and gives any maximum of the density on a bond between two like atoms of a non-metal or metalloid to those atoms.", "The values leave out spin–orbit coupling.", "The remaining notes are on the crystal's structure and ground state.", "The gap in r²SCAN is typically 20 to 30% too narrow, by our tests."], "structure": {"cell": {"a": 10.354, "c": 9.928}, "sites": [["La", "18f", 0.0462, 0.2537, 0.649], ["Te", "3a", 0, 0, 0], ["O", "18f", 0.0364, 0.2278, 0.4049], ["O", "18f", 0.0415, 0.176, 0.8932]], "relaxed_in": "r²SCAN", "starting_structure": "a calculated one from the Open Quantum Materials Database"}, "values": {"mean_charges_e": {"La": 2.14, "Te": 3.35, "O": -1.35}, "mean_basin_volumes_Å3": {"La": 19.0, "Te": 9.1, "O": 15.3}}, "ground_state": {"method": "r²SCAN", "program": "our DFT code", "energy_above_hull_meV_per_atom": 0, "magnetic_order": "none"}, "run_times": {"this_property": ["Our DFT code, r²SCAN single point with Bader charges (19 atoms, 162 k-points): 12 s on 16 vCPUs (AMD EPYC)."]}}